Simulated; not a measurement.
{"stack_from_the_bottom_up": "Cu(111) | about 45 O atoms per nm² | Cu(111)", "subject": "The electrical resistance and the adhesion of a join that holds foreign atoms, such as an etch, a precursor or the air leaves, as at the floor of a via in a chip's wiring.", "series": ["Conductors on both sides of about 45 O atoms per nm² (what changes is the conductor)", "Cu(111) | about 45 O atoms per nm² | another conductor (what changes is that conductor, and with it the match of the lattices)", "O between two crystals of Cu(111) (what changes is its amount)"], "method": {"structure": "Plane-wave PAW r²SCAN in our DFT code, at 0 K, with a smooth cutoff centred on 540 eV and no spin–orbit coupling. The slab has 166 atoms and 66 Å², with vacuum beyond it and a dipole correction. Its crystals share one plane lattice, at which each bulk was relaxed along the normal. Each lead's outer planes keep that bulk's spacing, and the upper ones move as one block. The rest was relaxed with 12 k-points in the plane and 0.2 eV of Gaussian smearing, with spin. The candidate forms were ranked without spin, and only the lowest few were tried with it.", "search": "The learned potentials PET-MAD-XS and PET-MAD proposed forms, in 3,555 relaxations and short anneals. Those varied each crystal's translation and twin, the foreign atoms' places, and the number of each lead's atoms at its face (by whole formula units), which come from or go to its bulk. The first, independent searches ended 0.07, 0.30, 0.48 and 0.58 J/m² over PET-MAD's lowest, and others went on from their forms, so a lower one may well exist. r²SCAN relaxed 12 forms, and the lowest that kept both leads' crystals whole is given. The faces, their orientation and the repeat were chosen, and the foreign atoms were kept at the join and from forming a gas's molecules, so their loss wasn't tried.", "resistance": "Landauer transmission at zero bias between two semi-infinite perfect crystals, from plane-wave PAW DFT in our DFT code, in r²SCAN, PBEsol and LDA, all on one structure. The junction's potential comes from a slab of 286 atoms, with about 15 Å or more of each crystal, k-points that span 38 Å or more, a Gaussian smearing of 0.1 eV and no search for lower electronic states. Each crystal's potential comes from a bulk run of its own. The plane waves fade out smoothly around 540 eV in r²SCAN, 510 eV in PBEsol and 540 eV in LDA. The conductance per area, G, is averaged over the electrons' energies at 300 K, with the atoms at rest, and is summed over 74 inequivalent k-points in r²SCAN, on a fixed mesh of 12×12. With G₁ and G₂ the perfect crystals' ballistic conductances, the specific resistance is 1/G − (1/G₁ + 1/G₂)/2, a formula that takes the arriving electrons' directions to be randomised. G is both spins' sum, as if they mixed freely in the crystals. 1 fΩ m² is 10⁻¹⁵ Ω m².", "adhesion": "The work of separation is the least that was found for a cut at the join, with the foreign atoms free to take any place on either face, so a fast crack may need more. The leads' atoms only relax after each such move, though that can rebuild a face. None comes from or goes to the bulk on parting, so the faces keep any vacancies of the join. The potentials relaxed 1,292 partings, and r²SCAN their best 6. Those came from two independent searches, whose works differed by 0.14 J/m² (15.6%). They tried other places for the foreign atoms only in cuts that ran among them or within about a plane of the nearest, though then from any depth, and only relaxed the other cuts. Each half keeps the stack's plane lattice, and was shaken and relaxed by r²SCAN, with no other search for reconstructions. The energies are single points with 28 k-points and 0.15 eV of smearing, extrapolated to none, each with a search for lower electronic states, which tries other magnetic orders in r²SCAN only. PBEsol and RPBE use r²SCAN's structures, scaled evenly to their own mean volume of the two leads."}, "checks_and_errors": {"resistance": "This method missed its lab check. On sharp joins of 27 pairs of elemental metals, the main method differed from the resistances measured in cold, mostly sputtered multilayers by a factor of 1.8 on average, with 16 too high, and several off by over threefold. A magnet counted by a quarter of the sum of its two spins' resistances. Without the 4 pairs that mix most in those samples the mean factor was 1.6. Where two pairs' measurements differ by over 75%, it ordered them rightly 83% of the time. Through a layer of h-BN it was many orders of magnitude under the one measurement, whose transferred sheet may not have been in clean contact. We found no usable measurement for a conducting liner, a residue or a compound's join. As a second code, SIESTA with TBtrans repeated 88 of our smaller junctions in PBEsol, on the same structures and by the same formula. Of those, 53 had a liner or residue, and 81 were drawn at random. It gave no result on 2 more. It hadn't finished 2 more. Our DFT code's whole resistance differed from SIESTA's by a median 1.9%, and by at most 17%.", "adhesion": "Works of adhesion missed our lab check, on 12 similar pairs, nearly all with Cu. Clean cells at 0 K differed from the measurements, most of which were made hot, by 99% of their size on average (10 too high).", "our_tests_of_these_stacks": "In 12 stacks, longer leads with refined k-points moved the resistance by under 4%, but by 9% through graphene. In eight, denser k-points moved the work by under 1%. The structure is far less sure. Nearly tied forms have differed twofold in resistance. In ten such joins a repeat of 1.6 to 2 times the area, with nearly the same amount, changed the resistance by a median 11% and by up to 33%. It changed the work by a median 11% and by up to 43%, except that the weakest join's doubled. Those changes include any misses of the searches. In 12 drawn at random, a search of twice the effort from another seed ended over 0.01 J/m² lower twice and higher twice, by up to 0.09 J/m² (about 4% of a typical work). ", "limits": "A join with foreign atoms is in the lowest form that was found with the conductors' faces free to rearrange, and not as a process would leave it. Leads of one conductor are aligned or twinned, so their clean join has no ordinary grain boundary and little or no resistance, whereas two conductors' has its own. The repeat is too small for wide islands. Semilocal functionals can make an oxide or a halide conduct too well."}, "layers_in_r²SCAN": {"lower Cu": {"crystal": "fcc", "surface_cells": 12, "principal_strains_in_the_plane_percent": [0.0, 0.0], "strain_along_the_normal_percent": 0.0}, "O": {"atoms": {"O": 30}, "atoms_per_nm2": 45.2, "range_of_their_heights_A": 12.11}, "upper Cu": {"crystal": "fcc", "surface_cells": 12, "principal_strains_in_the_plane_percent": [0.0, 0.0], "strain_along_the_normal_percent": 0.0, "least_angle_between_its_closest_rows_and_those_of_the_crystal_below_deg": 0, "orientation": "the lower lead's"}, "the_conductor's_atoms_at_the_join_beyond_two_perfect_faces": 16}, "resistance": {"by_method": {"r²SCAN": {"specific_resistance_fOhm_m2": 25.1, "conductance_per_fOhm_m2": 0.03847, "perfect_crystal's_ballistic_conductance_per_fOhm_m2": 1.12, "percent_of_channels_reflected": 96.6, "specific_resistance_by_spin_fOhm_m2": {"up": 1130, "down": 24.8}, "change_in_the_resistance_on_every_other_k_point_percent": 0.2}, "PBEsol": {"specific_resistance_fOhm_m2": 12.0, "conductance_per_fOhm_m2": 0.07775, "perfect_crystal's_ballistic_conductance_per_fOhm_m2": 1.11, "percent_of_channels_reflected": 93.0, "specific_resistance_by_spin_fOhm_m2": {"up": 24.4, "down": 23.1}, "change_in_the_resistance_on_every_other_k_point_percent": 0.3}, "LDA": {"specific_resistance_fOhm_m2": 11.5, "conductance_per_fOhm_m2": 0.08057, "perfect_crystal's_ballistic_conductance_per_fOhm_m2": 1.11, "percent_of_channels_reflected": 92.8, "specific_resistance_by_spin_fOhm_m2": {"up": 22.8, "down": 23.3}, "change_in_the_resistance_on_every_other_k_point_percent": -0.1}}, "range_across_methods_as_percent_of_their_mean": 83.9, "what_it_adds_to_a_via_of_10_by_10_nm_in_r²SCAN_ohm": 251, "spin": "r²SCAN's resistance is with spin, and with moments of up to 0.6 μB at or near the join. Without spin the same structure has 12.2 fΩ m² (51% less). PBEsol kept moments too, so the value without spin needn't be the truer one.", "r²SCAN_without_spin": {"specific_resistance_fOhm_m2": 12.2, "conductance_per_fOhm_m2": 0.07612, "perfect_crystal's_ballistic_conductance_per_fOhm_m2": 1.12, "percent_of_channels_reflected": 93.2, "change_in_the_resistance_on_every_other_k_point_percent": 0.0}}, "adhesion": {"the weakest cut": {"work_of_separation_J_m2": {"r²SCAN": 0.93, "PBEsol": 0.71, "RPBE": 0.34}, "O_atoms_on_each_half": {"lower": 22, "upper": 8}, "outer_layers_of_each_relaxed_half_ending_at_its_face": {"lower": "5 O / 16 Cu + 8 O (over 3.2 Å)", "upper": "12 Cu / 8 Cu + 8 O (over 0.9 Å)"}, "work_functions_of_the_parted_faces_in_r²SCAN_eV": {"lower half": 5.47, "upper half": 4.93}}}, "other_low_forms": [{"r²SCAN_energy_over_the_given_form_J_m2": 0.054, "r²SCAN_specific_resistance_fOhm_m2": 20.5}, {"r²SCAN_energy_over_the_given_form_J_m2": 0.087, "the_conductor's_atoms_at_the_join_beyond_two_perfect_faces": 17, "r²SCAN_specific_resistance_fOhm_m2": 30.4}], "bonds_and_charges_in_r²SCAN": {"O": {"its_atoms": {"O": {"atoms": 30, "mean_bader_charge_e": -1.12, "mean_hirshfeld_moment_muB": 0.04}}, "their_neighbours": {"O-O": {"shortest_A": 2.53}, "O-Cu": {"shortest_A": 1.8, "within_2.38_A": {"for_each_atom": 4.1, "mean_A": 1.92}}}, "the_leads'_atoms_within_its_range_of_heights": {"Cu": {"atoms": 40, "mean_bader_charge_e": 0.69, "mean_hirshfeld_moment_muB": 0.08}}, "the_leads'_atoms_that_it_touches_beyond_that_range": {"Cu": {"atoms": 21, "mean_bader_charge_e": 0.28, "mean_hirshfeld_moment_muB": 0.0}}}, "the leads' deeper relaxed planes": {"lower Cu": {"Cu": {"atoms": 13, "mean_bader_charge_e": 0.02, "mean_hirshfeld_moment_muB": 0.0}}, "upper Cu": {"Cu": {"atoms": 14, "mean_bader_charge_e": 0.02, "mean_hirshfeld_moment_muB": 0.0}}}, "net_bader_charge_e_per_nm2": {"O": -50.8}}, "notes": ["From the bottom up, the repeat's layers of atoms around the O are 12 Cu / 12 Cu / 6 O / 8 Cu / 5 O / 8 Cu / 5 O / 8 Cu / 4 O / 8 Cu / 4 O / 8 Cu + 6 O (over 1.8 Å) / 12 Cu / 12 Cu, with 2.0, 1.5, 1.3, 1.1, 1.2, 1.2, 1.1, 1.1, 1.1, 1.1, 1.6, 2.2 and 2.1 Å between their mean heights. The plane there that the fewest bonds between the leads' atoms cross has 2% as many as in the lower crystal, counting a bond as fading from 2.6 to 2.91 Å.", "On parting, 4 Cu of the leads moved by over 1 Å (up to 1.6), and the work includes whatever that rebuilding gains.", "In PBEsol and LDA: some or all of the moments that the run started with faded.", "In PBEsol: the program warned of changed order.", "The largest moment between the leads is 0.6 μB in r²SCAN, 0.2 μB in PBEsol and 0.1 μB in LDA.", "r²SCAN found moments of up to 0.6 μB in the stack and 0.6 μB in the lower half, counting the slab's far faces.", "PBEsol found moments of up to 0.2 μB in the stack and 0.2 μB in the lower half, counting the slab's far faces.", "RPBE found moments of up to 0.4 μB in the stack and 0.4 μB in the lower half, counting the slab's far faces."], "structure": {"about": "The relaxed slab. Its first 24 atoms and its next 24 are perfect crystal, which the lower and the upper lead continue.", "cell_A": [[8.7589, 0.0, 0.0], [-4.3794, 7.5854, 0.0], [0.0, 0.0, 42.0]], "atoms_A": [["Cu", -2.92, 5.057, 8.564], ["Cu", 1.46, 0.0, 8.564], ["Cu", 1.46, 2.528, 8.564], ["Cu", 1.46, 5.057, 8.564], ["Cu", 5.839, 0.0, 8.564], ["Cu", 5.839, 2.528, 8.564], ["Cu", -0.73, 3.793, 8.564], ["Cu", -0.73, 6.321, 8.564], ["Cu", 3.65, 1.264, 8.564], ["Cu", 3.65, 3.793, 8.564], ["Cu", 3.65, 6.321, 8.564], ["Cu", -0.73, 1.264, 8.564], ["Cu", -3.65, 6.321, 6.5], ["Cu", 0.73, 1.264, 6.5], ["Cu", 0.73, 3.793, 6.5], ["Cu", 0.73, 6.321, 6.5], ["Cu", 5.109, 1.264, 6.5], ["Cu", 5.109, 3.793, 6.5], ["Cu", -1.46, 5.057, 6.5], ["Cu", 2.92, 0.0, 6.5], ["Cu", 2.92, 2.528, 6.5], ["Cu", 2.92, 5.057, 6.5], ["Cu", 7.299, 0.0, 6.5], ["Cu", -1.46, 2.528, 6.5], ["Cu", 2.919, 2.469, 31.292], ["Cu", 2.919, 4.998, 31.292], ["Cu", 2.919, 7.526, 31.292], ["Cu", 7.298, 2.469, 31.292], ["Cu", -1.461, 4.998, 31.292], ["Cu", -1.461, 7.526, 31.292], ["Cu", 5.108, 1.205, 31.292], ["Cu", 5.108, 3.733, 31.292], ["Cu", 5.108, 6.262, 31.292], ["Cu", 0.729, 1.205, 31.292], ["Cu", 0.729, 3.733, 31.292], ["Cu", 0.729, 6.262, 31.292], ["Cu", 3.649, 1.205, 33.356], ["Cu", 3.649, 3.733, 33.356], ["Cu", 3.649, 6.262, 33.356], ["Cu", 8.028, 1.205, 33.356], ["Cu", -0.731, 3.733, 33.356], ["Cu", -0.731, 6.262, 33.356], ["Cu", 1.459, 7.526, 33.356], ["Cu", 5.838, 2.469, 33.356], ["Cu", 5.838, 4.998, 33.356], ["Cu", -2.921, 7.526, 33.356], ["Cu", 1.459, 2.469, 33.356], ["Cu", 1.459, 4.998, 33.356], ["Cu", 2.749, 5.21, 17.727], ["Cu", 0.551, 3.352, 17.782], ["Cu", -1.645, 7.03, 15.317], ["Cu", -1.694, 3.286, 15.571], ["Cu", 2.817, 1.457, 17.679], ["Cu", 5.102, 1.318, 15.228], ["Cu", 2.949, 3.374, 15.145], ["Cu", 0.569, 1.37, 15.321], ["Cu", 0.832, 5.327, 15.601], ["Cu", 2.796, 7.08, 15.508], ["Cu", 7.193, 1.435, 17.821], ["Cu", 4.992, 5.149, 15.542], ["Cu", 7.28, 2.504, 12.561], ["Cu", -1.52, 5.0, 12.722], ["Cu", 2.966, 0.06, 12.657], ["Cu", 2.994, 2.524, 12.637], ["Cu", 2.957, 5.052, 12.699], ["Cu", 7.333, -0.002, 12.616], ["Cu", 0.769, 1.326, 12.577], ["Cu", 0.761, 3.784, 12.771], ["Cu", 0.802, 6.328, 12.632], ["Cu", 5.129, 1.29, 12.654], ["Cu", 5.093, 3.767, 12.733], ["Cu", 5.056, 6.332, 12.724], ["Cu", -2.196, 3.804, 10.625], ["Cu", -2.184, 6.311, 10.631], ["Cu", 2.214, 1.262, 10.599], ["Cu", 2.183, 3.802, 10.635], ["Cu", 2.204, 6.311, 10.612], ["Cu", 6.576, 1.262, 10.579], ["Cu", 0.022, 2.553, 10.598], ["Cu", -0.004, 5.053, 10.656], ["Cu", 4.39, -0.002, 10.607], ["Cu", 4.402, 2.537, 10.632], ["Cu", 4.387, 5.064, 10.676], ["Cu", 0.01, -0.004, 10.609], ["Cu", 0.567, 3.425, 22.319], ["Cu", 4.902, 4.257, 25.084], ["Cu", -1.62, 7.21, 20.088], ["Cu", 3.141, 6.964, 24.233], ["Cu", 0.498, 5.558, 24.349], ["Cu", 2.769, 1.413, 22.506], ["Cu", -1.343, 3.347, 24.418], ["Cu", -2.414, 6.577, 25.054], ["Cu", 4.769, 0.908, 25.039], ["Cu", -1.418, 5.331, 22.194], ["Cu", 0.573, 1.428, 24.396], ["Cu", 1.441, 4.969, 27.179], ["Cu", 1.468, 7.545, 27.195], ["Cu", 5.806, 2.481, 27.152], ["Cu", -2.884, 5.024, 27.243], ["Cu", -2.939, 7.521, 27.29], ["Cu", 1.385, 2.46, 27.26], ["Cu", 3.648, 3.764, 27.191], ["Cu", 3.686, 6.253, 27.03], ["Cu", 8.01, 1.198, 27.155], ["Cu", -0.746, 3.766, 27.143], ["Cu", -0.757, 6.265, 27.084], ["Cu", 3.662, 1.13, 27.282], ["Cu", 2.173, 3.741, 29.246], ["Cu", 2.201, 6.253, 29.228], ["Cu", 6.545, 1.213, 29.213], ["Cu", 6.561, 3.724, 29.23], ["Cu", -2.166, 6.263, 29.256], ["Cu", 2.179, 1.206, 29.284], ["Cu", 4.381, 2.481, 29.257], ["Cu", 4.366, 5.009, 29.214], ["Cu", 4.338, 7.527, 29.21], ["Cu", -0.022, 2.467, 29.244], ["Cu", -0.019, 4.991, 29.189], ["Cu", 0.004, 7.512, 29.245], ["Cu", 5.082, 5.208, 19.797], ["Cu", 2.912, 7.119, 19.905], ["O", -0.606, 2.477, 21.242], ["Cu", 0.753, 7.224, 22.173], ["O", 6.138, 4.208, 18.674], ["O", 6.075, 0.564, 19.003], ["Cu", -3.776, 7.094, 22.176], ["O", 1.735, 4.209, 18.9], ["O", 1.706, 0.461, 16.53], ["O", -2.458, 4.44, 23.37], ["O", -0.403, 6.278, 16.631], ["Cu", 7.097, 1.45, 22.367], ["O", -0.358, 6.298, 21.04], ["Cu", -1.594, 3.378, 19.967], ["Cu", 0.549, 1.523, 20.186], ["O", 4.543, 6.084, 25.106], ["O", 1.898, 4.579, 14.292], ["O", -0.64, 6.243, 13.908], ["O", 6.198, 0.3, 14.179], ["Cu", 2.782, 3.325, 20.206], ["Cu", -1.467, 5.231, 17.687], ["O", -0.588, 6.84, 25.144], ["O", -0.277, 2.448, 25.669], ["Cu", 4.995, 1.507, 20.254], ["O", 3.92, 2.274, 16.241], ["O", 1.686, 4.477, 23.346], ["O", -0.219, 2.509, 14.0], ["O", 3.914, 6.157, 16.668], ["O", 1.371, 0.061, 14.036], ["O", 5.633, 2.551, 25.232], ["Cu", -3.841, 7.147, 17.927], ["O", 1.666, 0.301, 23.43], ["O", 3.935, 2.427, 18.839], ["O", 1.995, 6.245, 25.855], ["O", 6.041, 4.238, 14.367], ["Cu", 0.686, 7.171, 17.802], ["O", 3.884, 2.456, 21.494], ["O", 2.868, 2.345, 26.015], ["Cu", 2.813, 5.231, 22.108], ["Cu", 5.087, 3.229, 17.417], ["O", 3.99, 6.091, 20.982], ["Cu", 2.426, 3.334, 24.573], ["Cu", 5.134, 3.464, 22.369], ["O", 6.119, 0.397, 23.5], ["Cu", 0.661, 5.253, 19.937], ["O", -0.486, 2.348, 16.656], ["O", 1.645, 0.615, 19.057]]}, "run_times": ["r²SCAN relaxation of a bulk crystal, in our DFT code (1 atoms): 5 s on 8 vCPUs (AMD EPYC).", "r²SCAN relaxation of the bulk crystals on their common plane lattice, in our DFT code (1 atoms): 9 s on 8 vCPUs (AMD EPYC).", "search for the stack's forms with the learned potentials PET-MAD-XS and PET-MAD, 10 runs (166 to 171 atoms): 1,733 to 9,775 s each on 16 vCPUs (AMD EPYC, Intel Xeon).", "r²SCAN relaxation of the stack, in our DFT code, 15 runs (163 to 169 atoms): 26 to 48 s each on one H200.", "r²SCAN single point of a strained bulk crystal, in our DFT code (1 atoms): 13 s on 8 vCPUs (AMD EPYC).", "r²SCAN single point, in our DFT code, 9 runs (64 to 167 atoms): 42 to 359 s each on one H200.", "search for the weakest cut with the learned potentials PET-MAD-XS and PET-MAD, 2 runs (166 atoms): 785 to 1,348 s each on 16 vCPUs (AMD EPYC, Intel Xeon).", "r²SCAN relaxation of one of the parted halves, in our DFT code, 13 runs (58 to 108 atoms): 9 to 27 s each on one H200.", "PBEsol relaxation of a bulk crystal, in our DFT code (1 atoms): 4 s on 8 vCPUs (AMD EPYC).", "PBEsol single point, in our DFT code, 3 runs (64 to 166 atoms): 26 to 156 s each on one H200.", "RPBE relaxation of a bulk crystal, in our DFT code (1 atoms): 5 s on 8 vCPUs (AMD EPYC).", "RPBE single point, in our DFT code, 3 runs (64 to 166 atoms): 32 to 52 s each on one H200.", "r²SCAN transmission in our DFT code, 3 runs (286 to 287 atoms): 271 to 319 s each on one H200.", "PBEsol transmission in our DFT code (286 atoms): 365 s on one H200.", "LDA transmission in our DFT code (286 atoms): 532 s on one H200.", "r²SCAN transmission in our DFT code (286 atoms): 146 s on one H100."]}